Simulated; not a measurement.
{"formula": "MgIn2S4", "space_group": "Imma", "property": "the gap and the moments in a hybrid functional", "method": {"name": "a hybrid functional, starting from the crystal as relaxed in r²SCAN", "program": "dft", "settings": {"hybrid": "r2SCANh"}, "run_in": "r²SCANh", "as_run": ["The DFT code calculated the crystal as relaxed in r²SCAN, with no atom moved, in r²SCANh, which has 10% exact exchange at every range, with the rest of exchange and correlation from r²SCAN."], "in_general": "Bands and any moments are made self-consistent in the hybrid from the ground state's magnetic order, with atoms held and without spin–orbit coupling. The less a crystal screens, the more exact exchange it needs. In our tests against 125 nonmagnetic solids' measured gaps, HSE06 was mostly nearer where PBE0 gave under 5 eV, which averaged 0.5 too wide. PBE0 was nearer above. Beyond 6.5 eV both fell short. The DFT code gives the levels and the moments, and our own scripts find the band edges among them.", "caveats": ["The real crystal is a cubic spinel that is mostly inverse, with Mg and In mixed on the octahedral sites. This is an ordered model of the wholly inverse one, in Imma, whose a and b axes lie at 45° to the cube's."]}, "notes": ["The DFT code calculated the crystal as relaxed in r²SCAN, with no atom moved, in r²SCANh, which has 10% exact exchange at every range, with the rest of exchange and correlation from r²SCAN."], "structure": {"cell": {"a": 7.662, "b": 7.579, "c": 10.729}, "sites": [["Mg", "4a", 0, 0, 0], ["In", "4c", 0.25, 0.25, 0.25], ["In", "4e", 0, 0.25, 0.6152], ["S", "8h", 0, 0.0121, 0.2417], ["S", "8i", 0.2283, 0.25, 0.0083]], "relaxed_in": "r²SCAN", "starting_structure": "a guess, made by putting its elements into the structure of NiFe2O4 from the Materials Project"}, "values": {"band_gap_by_r²SCANh_in_eV": 2.09}, "notes_on_the_results": {"notes": ["Band gap (r²SCANh): 2.09 eV, direct, at Γ. r²SCAN's own gap is 1.52 eV, and direct."]}, "run_times": {"this_calculation": ["r²SCANh single point with band energies (14 atoms, 3×3×3 k-mesh, bands at 8 k-points): 16 s on 16 vCPUs (AMD EPYC)."]}}